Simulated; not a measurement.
{"formula": "LaCoIn2Bi", "space_group": "P4/mmm", "property": "relaxed structure and formation energy", "method": {"name": "r²SCAN+rVV10", "program": "our DFT code"}, "notes": ["A learned potential took the relaxation's first steps, and DFT finished it. No distortion of lower symmetry was looked for, except any that an order of spins or orbitals brings, so the crystal may be unstable against one.", "The hull is built from a list of measured and predicted phases of these elements, in the same method. Most of those were relaxed by a learned potential and then loosely by DFT, which in a few left the potential's cell as it was.", "In our tests the cohesive energies of 22 transition metals missed by 0.4 eV per atom on average, and a compound carries its elements' errors in proportion.", "Without spin–orbit coupling, which lowers free atoms of Tl, Pb, Bi and Po, the cohesive energy is too high.", "The states at the Fermi level are averaged over about 0.1 eV.", "Our list of phases has no other structure of this formula, so none was compared.", "r²SCAN puts the magnetic metals Cr, Fe and Co too low in energy beside many of their compounds, so one that has been made can seem unstable, most of all where that element is among its competing phases. In our tests, the formation energies of CoSb, Co₂P, Zr₂Co, HfCo₂, FeGe, FeSi and Cr₃Si lay about 0.1 to 0.2 eV per atom above measured ones, but those of Pt's alloys with Cr or Fe (CrPt₃, FePt, FePt₃ and Fe₃Pt) lay about as far below."], "structure": {"cell": {"a": 4.983, "c": 5.078}, "sites": [["La", "1a", 0, 0, 0], ["Co", "1b", 0, 0, 0.5], ["In", "2e", 0, 0.5, 0.5], ["Bi", "1c", 0.5, 0.5, 0]], "relaxed_in": "r²SCAN+rVV10", "before_relaxation": {"source": "a calculated one from the Alexandria database", "space_group": "P4/mmm", "cell": {"a": 5.034, "c": 5.149}, "sites": [["La", "1a", 0, 0, 0], ["Co", "1b", 0, 0, 0.5], ["In", "2e", 0, 0.5, 0.5], ["Bi", "1c", 0.5, 0.5, 0]]}}, "values": {"formation_energy_eV_per_atom": -0.38, "energy_above_hull_meV_per_atom": 152, "cohesive_energy_eV_per_atom": 3.79, "band_gap_eV": 0.0, "states_at_fermi_level_per_eV_per_atom": 0.68, "unenhanced_sommerfeld_coefficient_mJ_per_K2_per_mol_of_atoms": 1.61, "density_g_per_cm3": 8.38, "volume_Å3_per_atom": 25.22, "magnetic_order": "none", "formation_energy_with_spin_orbit_eV_per_atom": -0.395, "band_gap_with_spin_orbit_eV": 0.0, "states_at_fermi_level_with_spin_orbit_per_eV_per_atom": 0.77, "dimensions_of_bonding": 3, "is_polar": false, "nearest_neighbours_Å": {"Co–In": 2.49, "La–Co": 2.54, "La–Bi": 3.52}, "neighbours": {"La": "2 Co at 2.54 Å (180° apart), 4 Bi at 3.52 Å and 8 In at 3.56 Å", "Co": "4 In at 2.49 Å and 2 La at 2.54 Å", "In": "2 Co at 2.49 Å (180° apart), 4 In at 3.52 Å, 4 La at 3.56 Å and 4 Bi at 3.56 Å", "Bi": "4 La at 3.52 Å and 8 In at 3.56 Å [cuboctahedron]"}, "lowest_mixture_of_other_formulas": [{"formula": "CoIn3", "space_group": "P4_2/mnm", "share_of_atoms": 0.533, "formation_energy_eV_per_atom": -0.018, "structure_is_from": "the Materials Project"}, {"formula": "LaBi", "space_group": "Fm-3m", "share_of_atoms": 0.4, "formation_energy_eV_per_atom": -1.305, "structure_is_from": "the Materials Project"}, {"formula": "Co", "share_of_atoms": 0.067}], "energy_above_that_mixture_meV_per_atom": 152}, "notes_on_the_results": {"notes": ["The values with spin–orbit coupling rest on a further run, with no atom moved. All the others leave it out. In our tests on six compounds, our DFT code and VASP differed by 0.01 eV per atom on average in the coupling's effect on the formation energy. The coupling's change in the states at the Fermi level is only rough, above all near a band's edge, since its tetrahedra aren't corrected for the bands' curvature.", "The formation energy is relative to double hcp La, ferromagnetic fcc Co (lower in r²SCAN+rVV10 than its usual form), fcc In and rhombohedral Bi.", "No lower state came from starting with parallel or opposed spins."], "on_the_method": {"known_error": "On compounds with a large volume per atom in our tests, it missed measured formation enthalpies by 0.06 eV per atom and volumes by 1.7% on average. Its competing phases and elements may have used any of our builds. Put on one zero, their energies agreed within 0.13 meV per atom in nine of ten, but about one magnetic run in fifty ended in another state."}}, "run_times": {"relaxation_and_ground_state": ["The learned potential PET-OMat, first guess at the structure, which DFT may not use (5 atoms): 9 s on 4 vCPUs (AMD EPYC).", "Our DFT code, r²SCAN+rVV10 single point, 15 runs: from 9 s (5 atoms, 250 k-points, light settings) to 56 s (10 atoms, 128 k-points, spin-polarised, light settings) on 4 vCPUs (Intel Xeon), summing to 6.2 min.", "Our DFT code, r²SCAN+rVV10 single point (10 atoms, 128 k-points, spin-polarised, light settings): 6 s on 16 vCPUs (AMD EPYC).", "Our DFT code, r²SCAN+rVV10 relaxation (5 atoms, 288 k-points, 6 steps): 30 s on 4 vCPUs (Intel Xeon).", "Our DFT code, r²SCAN+rVV10 relaxation (5 atoms, 686 k-points, 5 steps): 9 s on 16 vCPUs (AMD EPYC).", "Our DFT code, r²SCAN+rVV10 single point with band energies (5 atoms, 360 k-points, bands at 165 k-points): 28 s on 4 vCPUs (Intel Xeon).", "Our DFT code, r²SCAN+rVV10 single point with density of states (5 atoms, 128 k-points, 1,024-point k-mesh for the density of states): 24 s on 4 vCPUs (Intel Xeon).", "Our DFT code, r²SCAN+rVV10+SOC single point with density of states (5 atoms, 128 k-points, 1,024-point k-mesh for the density of states): 11 s on 16 vCPUs (AMD EPYC).", "Together these used 38 vCPU-minutes."]}}